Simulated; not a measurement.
{"formula": "MnBr2·2H2O", "space_group": "C2/m", "property": "Bader charges", "method": {"name": "r²SCAN+U+rVV10 (U = 1.7 eV on Mn), with Bader's analysis of the density", "program": "our DFT code", "known_error": "In our tests on over 100 crystals, our DFT code's and VASP's mean charges of an element differed by 0.01 e in the median, and by about 0.3 e at most, in perchlorates, where our DFT code's match a calculation with all the electrons."}, "notes": ["A Bader charge is not an oxidation state: in a salt it's usually smaller, and in an alloy it also counts how the atoms share the space.", "Our own script averages the atoms' charges, and gives any maximum of the density on a bond between two like atoms of a non-metal or metalloid to those atoms.", "The remaining notes are on the crystal's structure and ground state.", "In our tests on oxides of divalent Mn or Ni, the gap in r²SCAN with a U was mostly too narrow, by up to 1.8 eV.", "r²SCAN+U+rVV10 can choose the wrong magnetic order, or give one to a crystal that really has none."], "values": {"mean_charges_e": {"Mn": 1.47, "O": -1.26, "H": 0.62, "Br": -0.71}, "mean_basin_volumes_Å3": {"Mn": 11.3, "O": 18.4, "H": 2.3, "Br": 36.1}}, "structure": {"cell": {"a": 7.644, "b": 8.841, "c": 3.861, "beta": 97.43}, "sites": [["Mn", "2a", 0, 0, 0], ["O", "4g", 0, 0.2399, 0], ["H", "8j", 0.0784, 0.3053, 0.1524], ["Br", "4i", 0.2505, 0, 0.5514]], "relaxed_in": "r²SCAN+U+rVV10 (U = 1.7 eV on Mn)", "starting_structure": "a calculated one from the Materials Project"}, "ground_state": {"method": "r²SCAN+U+rVV10", "program": "our DFT code", "energy_above_hull_meV_per_atom": 0, "magnetic_order": "antiferromagnetic"}, "run_times": {"this_property": ["Our DFT code, r²SCAN+U+rVV10 single point with Bader charges (36 atoms, 96 k-points, spin-polarised): 40 s on 16 vCPUs (AMD EPYC)."]}}